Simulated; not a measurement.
{"material": "amorphous Si₆₆B₂₅Li₉ oxide", "nominal_atomic_percent": {"B": 9.12, "Li": 3.28, "O": 63.5, "Si": 24.09}, "how_its_cells_were_made": "The learned potential PET-MAD-S 1.6 cooled 6 melts of about 100 atoms (starting temperature 4400 to 4500 K) at 120 K/ps, with its pressure corrected to DFT's, to 45% of their starting temperature, and then to 300 K in a few ps. VASP, in r²SCAN+rVV10 without spin, then relaxed each glass's atoms and volume at 0 K. Springs kept the hot anions from pairing. So fast a quench leaves more disorder than a real glass has, and the composition may really crystallise or unmix.", "cell": "Number 5 of 6. One cell's values scatter about the glass's.", "atoms_in_the_cell": {"B": 9, "Li": 3, "O": 63, "Si": 24}, "structure": {"method": "A learned potential's quench, last relaxed in r²SCAN+rVV10 by our DFT code.", "cubic_cell_side_angstrom": 11.116, "positions_angstrom": {"B": [[7.45, 0.67, 5.17], [7.97, 10.49, 0.16], [2.83, 10.41, 5.77], [5.63, 10.43, 1.15], [7.53, 2.45, 3.43], [10.69, 6.09, 5.04], [2.99, 10.8, 8.24], [4.58, 9.01, 4.56], [0.75, 2.12, 4.53]], "Li": [[2.09, 7.74, 4.8], [9.34, 3.72, 4.73], [1.73, 8.42, 7.27]], "O": [[4.7, 9.52, 1.54], [4.19, 2.25, 10.06], [8.62, 10.98, 8.03], [10.59, 9.71, 3.58], [6.94, 10.11, 0.98], [4.86, 6.91, 1.76], [5.91, 8.76, 4.3], [2.95, 7.03, 10.43], [6.36, 1.27, 8.82], [0.16, 0.9, 4.44], [1.69, 9.79, 5.01], [10.44, 10.2, 6.17], [4.42, 3.05, 1.4], [9.43, 6.98, 10.63], [6.81, 0.69, 6.35], [9.37, 2.51, 9.39], [10.7, 1.32, 7.46], [2.35, 3.75, 6.62], [5.46, 7.41, 7.4], [3.99, 0.57, 8.07], [7.87, 1.88, 4.63], [5.27, 5.67, 10.61], [11.03, 7.35, 4.45], [0.94, 8.66, 10.58], [2.84, 0.71, 5.56], [3.71, 8.31, 3.72], [7.69, 7.72, 8.8], [4.14, 9.86, 5.47], [8.05, 3.24, 0.43], [2.46, 10.54, 9.48], [0.11, 3.11, 5.25], [4.73, 3.05, 7.62], [10.47, 2.24, 0.64], [2.45, 8.07, 1.59], [9.58, 5.47, 4.84], [6.89, 5.26, 1.6], [8.4, 0.66, 0.03], [3.76, 5.67, 8.45], [0.58, 0.09, 0.01], [6.97, 7.5, 0.23], [6.5, 2.03, 2.69], [0.84, 2.23, 9.57], [5.23, 0.6, 0.92], [2.93, 7.34, 6.5], [2.47, 10.13, 7.19], [7.58, 8.62, 6.34], [2.97, 4.45, 10.72], [4.54, 5.24, 6.11], [0.66, 5.65, 5.84], [6.27, 9.85, 8.19], [0.67, 6.34, 0.57], [10.06, 7.72, 1.96], [8.31, 3.51, 3.04], [4.26, 2.89, 5.04], [11.02, 10.13, 8.74], [7.74, 10.63, 4.52], [1.92, 2.42, 3.9], [9.57, 5.16, 1.44], [2.1, 2.2, 0.68], [8.46, 8.2, 3.92], [4.11, 1.07, 3.2], [8.58, 9.48, 10.58], [11.05, 3.89, 7.72]], "Si": [[1.75, 7.51, 0.25], [3.3, 1.73, 4.43], [10.01, 8.2, 3.49], [3.97, 3.75, 6.38], [0.96, 10.14, 9.97], [6.71, 8.36, 7.68], [3.76, 5.68, 10.03], [0.22, 10.45, 4.81], [10.75, 2.53, 8.53], [8.16, 7.93, 10.34], [10.17, 10.91, 7.6], [7.41, 9.05, 4.79], [8.2, 4.33, 1.61], [7.02, 0.13, 7.86], [0.8, 4.13, 6.36], [3.41, 2.99, 0.13], [0.74, 1.7, 11.11], [3.97, 8.2, 2.12], [9.04, 2.12, 10.95], [4.13, 6.51, 7.07], [6.01, 6.33, 0.78], [10.2, 6.54, 0.87], [4.82, 1.81, 8.65], [5.05, 1.72, 2.06]]}}, "density": {"method": "The volume that VASP's r²SCAN+rVV10 gave after the learned potential's quench.", "known_error": "It was 4% from the measured density (root mean square) in 45 oxide glasses and dense films.", "g_per_cm3": 2.18}, "thermal_conductivity": {"method": "Calculated by the harmonic theory of Allen and Feldman, in r²SCAN+rVV10 without spin, by our plane-wave PAW DFT code. That relaxed the cell's atoms again at its volume, to 0.003 eV/Å, and found its force constants by perturbation theory, at 500 eV and Γ. They were interpolated to 4×4×4 wavevectors, with the long-ranged forces of the Born charges. A mode's diffusivity sums its couplings to the others by the heat flux, and we gave that sum's delta function a Gaussian's standard deviation of 1.6 meV, which is four spacings of the lower half of the modes. The modes have Bose–Einstein statistics, and the structure is frozen at every temperature. Anharmonicity, the long free paths of sound waves, any electrons' heat and a film's interfaces are left out.", "known_error": "It usually reads low, and it failed its check on films. For about 55 bulk oxide glasses at room temperature, it gave a median 0.8 of the measured value, and 0.65 to 1.1 for eight in ten. About a quarter of those were measured as diffusivities, which we multiplied by our own heat capacities. For 19 oxide and nitride films the median was 0.8 too, but that range was 0.5 to 1.6, and it predicted the changes between one laboratory's films no better than assuming none. In–Zn and In–Ga–Zn oxides read 0.45 to 0.75, and no oxide of Hf or Zr could be checked. Other temperatures are nearly unchecked, and the cold values can be much lower still, as Si₃N₄'s was at 100 K.", "at_300_k_w_per_m_k": 0.848, "along_x_y_and_z_at_300_k_w_per_m_k": [0.862, 0.929, 0.753], "by_temperature_w_per_m_k": {"100 K": 0.417, "150 K": 0.582, "200 K": 0.698, "250 K": 0.783, "300 K": 0.848, "400 K": 0.938, "500 K": 0.995, "600 K": 1.03}}, "dielectric_response": {"method": "Perturbation theory in r²SCAN+rVV10 by our DFT code, on a shifted 2×2×2 mesh, with the ions' part from the harmonic modes at Γ. One soft mode can dominate that part in a cell.", "known_error": "These weren't themselves checked against measurements. In 356 oxide cells both constants were a median 2% above those of a method in VASP, whose static constant erred by about 25% against measured oxides. That one was 1.6 to 1.8 times too high for five of nine films with much La or Zr, and only 0.4 to 0.6 of the four highest measured constants, those of Nb₂O₅, SrTa₂O₆, LaLuO₃ and a bismuth borate.", "electronic_dielectric_constant": 2.17, "static_dielectric_constant": 4.15, "mean_born_charges_e": {"B": 2.21, "Li": 1.08, "O": -1.59, "Si": 3.22}}, "run_times": ["r²SCAN+rVV10 relaxation, perturbation theory with a field and Allen–Feldman sums in our DFT code (99 atoms): 424 s on 16 vCPUs (AMD EPYC)."]}